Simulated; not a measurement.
{"formula": "Y5In", "space_group": "P4/mmm", "property": "plasma frequency and Fermi velocity", "method": {"name": "r²SCAN", "program": "The DFT code and BoltzTraP2 26.3.1", "known_error": "In our tests on 28 metals, its plasma frequencies missed the measured ones by 13% in the median and were mostly too high, most of all in the magnets Fe and FeSn, at 1.7 and 2.6 times the measured."}, "notes": ["BoltzTraP2 interpolated the bands from 270 irreducible k-points. The sums over the Fermi surface are at 300 K, without spin–orbit coupling. The plasma frequency is Drude's, unscreened. All electrons are taken to have one mean free path λ, which isn't calculated. Correlations that make electrons heavier are left out.", "These are the figures of the magnetic order that is given, and can change much with that order.", "The remaining notes are on the crystal's structure and ground state.", "r²SCAN can give a metal moments that are too large, or that the real one lacks, and can choose the wrong order."], "caution": "The crystal's structure or ground state is in some doubt; see the notes after the results.", "structure": {"cell": {"a": 3.748, "c": 13.286}, "sites": [["Y", "1a", 0, 0, 0], ["Y", "2g", 0, 0, 0.356], ["Y", "2h", 0.5, 0.5, 0.1758], ["In", "1d", 0.5, 0.5, 0.5]], "relaxed_in": "r²SCAN", "starting_structure": "a calculated one from the Alexandria database"}, "values": {"plasma_frequency_eV": 2.96, "rms_fermi_velocity_1e5_m_per_s": 3.68, "resistivity_times_mean_free_path_1e-16_ohm_m2": 21.3, "lowest_plasma_frequency_eV": 1.09, "highest_plasma_frequency_eV": 3.54, "resistivity_times_mean_free_path_along_best_axis_1e-16_ohm_m2": 15.0, "resistivity_times_mean_free_path_along_worst_axis_1e-16_ohm_m2": 130}, "ground_state": {"method": "r²SCAN", "program": "dft", "energy_above_hull_meV_per_atom": 55, "magnetic_order": "antiferromagnetic", "kind_of_order_is_decided_in_this_method": false}, "notes_on_the_results": {"notes": ["The plasma frequency is 3.54 eV in the ab plane and 1.09 along c, with a root mean square of 2.96. On their own k-mesh, these sums have 0.77 states per eV and atom at the Fermi level.", "The resistivity times λ is 15.0 × 10⁻¹⁶ Ω m² in the ab plane and 130 along c, with a harmonic mean of 21.3.", "The remaining notes are on the crystal's structure and ground state.", "The magnetic order is undecided, since the lowest states are too close to rank with confidence."]}, "run_times": {"this_property": ["r²SCAN single point with band energies, 5 runs (6 atoms, 484 k-points, spin-polarised): from 20 s (bands at 56 k-points) to 55 s (bands at 270 k-points) on 16 vCPUs (Intel Xeon), summing to 3.0 min.", "BoltzTraP2, band interpolation and Boltzmann transport, 3 runs (6 atoms, 12 bands): from 4 s (56 irreducible k-points) to 5 s (128 irreducible k-points) on 4 vCPUs (AMD EPYC), summing to 13 s.", "Together these used 48 vCPU-minutes."]}}